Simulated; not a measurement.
{"formula": "TaV2O6", "space_group": "P1", "property": "orbital make-up of the electronic states", "method": {"name": "r²SCAN+U (U = 1 eV on V), with Löwdin's projections of the states", "program": "our DFT code", "known_error": "In our tests on eleven compounds of Cr to Ni, VASP's U, which acts on other orbitals than our DFT code's, gave the d states 1 to 9 points more of the valence edge, in one made the lowest empty state another band's, and moved the d states' centre up by up to 0.4 eV and the anion's p down by up to 0.6 in the five where those were compared, while another choice of orbitals often changes a share by 10 to 60% of itself."}, "notes": ["Our DFT code projects the states on free atoms' orbitals, made orthogonal by Löwdin's method, and our own script averages over energy, so counts and shares are approximate.", "A shell's centre is the mean energy of the middle 80% of its filled states, over all its element's atoms, and its marks are the means around their 10% and 90% points. Its count includes its share of the bonds, so a formally empty shell has one too.", "What a shell has below the lowest energy that is counted, as in the 2s bands of N, O and F, is left out, so its count can be short.", "Energies are from the valence-band top, and states are counted down to −12 eV. A shell may have gaps between its marks, so its centre is a mean and needn't be a level. Weight in a distant band can pull a mark far out, and the centre too.", "The U lowers the filled states of the shell that it acts on and raises the empty ones, so these figures depend on its size.", "The shares of the highest filled and the lowest empty state are means over any states that are degenerate with them. Those within 0.3 eV can differ, since a flatter band nearby can outweigh that state.", "The rest of the states lies in shells that aren't named, such as most elements' outer s, or in no orbital, as between the atoms. Most metals' empty p shells aren't projected on, so their neighbours' counts and shares take in part of that weight.", "These states are calculated without spin–orbit coupling, which would split Ta 5d.", "The remaining notes are on the crystal's structure and ground state.", "In our tests on oxides, the gap in r²SCAN with a U missed measured ones by 0.5 eV on average, and was about as often too wide as too narrow.", "r²SCAN+U can choose the wrong magnetic order, or give one to a crystal that really has none."], "caution": "The crystal's structure or ground state is in some doubt; see the notes after the results.", "values": {"filled_shells": {"Ta 5d": {"electrons_per_atom": 2.3, "centre_eV": -5.4, "lower_mark_eV": -6.7, "upper_mark_eV": -2.9}, "V 3d": {"electrons_per_atom": 3.0, "centre_eV": -3.05, "lower_mark_eV": -6.4, "upper_mark_eV": -0.1}, "O 2p": {"electrons_per_atom": 4.9, "centre_eV": -4.31, "lower_mark_eV": -6.5, "upper_mark_eV": -2.4}}, "shares_within_0.3_eV_of_the_valence_band_top_percent": {"V 3d": 78, "O 2p": 18, "Ta 5d": 2, "the rest": 2}, "shares_within_0.3_eV_of_the_conduction_band_bottom_percent": {"V 3d": 78, "O 2p": 17, "Ta 5d": 3, "the rest": 3}, "shares_of_the_highest_filled_state_percent": {"V 3d": 75, "O 2p": 20, "Ta 5d": 2, "the rest": 2}, "shares_of_the_lowest_empty_state_percent": {"V 3d": 80, "O 2p": 13, "Ta 5d": 3, "the rest": 4}}, "structure": {"cell": {"a": 3.708, "b": 5.089, "c": 6.14, "alpha": 68.16, "beta": 79.1, "gamma": 73.69}, "sites": [["Ta", "1a", 0, 0, 0], ["V", "1a", 0.3345, 0.2139, 0.3706], ["V", "1a", 0.9623, 0.6925, 0.5636], ["O", "1a", 0.1171, 0.277, 0.6828], ["O", "1a", 0.1724, 0.6302, 0.2612], ["O", "1a", 0.4692, 0.1346, 0.052], ["O", "1a", 0.4871, 0.7583, 0.5433], ["O", "1a", 0.8872, 0.1132, 0.3366], ["O", "1a", 0.9274, 0.7621, 0.8555]], "relaxed_in": "r²SCAN+U (U = 1 eV on V)", "starting_structure": "a calculated one from the Alexandria database"}, "ground_state": {"method": "r²SCAN+U", "program": "our DFT code", "energy_above_hull_meV_per_atom": 87, "magnetic_order": "antiferromagnetic"}, "notes_on_the_results": {"notes": ["The remaining notes are on the crystal's structure and ground state.", "Another structure of this formula, one from Alexandria in space group Pmn2_1, lies 75 meV per atom below the crystal.", "The electrons with a U may settle in several states, and this is the lowest that a search found in this cell."]}, "run_times": {"this_property": ["Our DFT code, r²SCAN+U single point with density of states (18 atoms, 100 k-points, 990-point k-mesh for the density of states, spin-polarised): 2.5 min on 16 vCPUs (AMD EPYC)."]}}